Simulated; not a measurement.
{"formula": "Sr2SnO4", "space_group": "Cmce", "property": "point defect", "of": {"defect": "Li on Sr's site"}, "method": {"name": "DD-RSH-CAM supercell at one k-point, with the atoms held where r²SCAN left them after a search in PBEsol, and corrected for its size", "program": "VASP 6.6.1, with our DFT code for the band gap and the permittivities, and pydefect 0.10.1 for the correction", "known_error": "Four deep acceptors' levels were 0.4 to 1.2 eV deeper than measured."}, "notes": ["Charges from +3 to −1 were calculated, in a supercell of 84 atoms whose images lie 11.6 Å apart. There, at one mean-value k-point, away from Γ, VASP relaxed 13 defect structures with PBEsol, and then, with r²SCAN, the best at each charge that the defect held. A relaxation stops, often at its first step in the second functional, once it is predicted to gain under 4 meV more in the first or 8 meV in the second, and that gain is counted. One that runs out of steps may have up to 50 meV left. The size correction (after Kumagai and Oba) uses a static permittivity of 11 to 28 by axis.", "VASP then ran DD-RSH-CAM on three of the defect's structures and on the perfect cell, with the atoms held. Those are the states that were stable in r²SCAN or might become so, and the hybrid hasn't tested any other charge. The valence-band top is the perfect cell's highest level, moved by r²SCAN's step from its k-point to the true top, and the gap of 6.1 eV is DD-RSH-CAM's by our DFT code. These values leave out spin–orbit coupling, which hardly changes the ground state's gap. DD-RSH-CAM's share of exact exchange falls from 100% at short range to 28% at long range, which is the inverse of the crystal's electronic permittivity, and is half way between at 0.3 Å.", "The remaining notes are on the crystal's structure and ground state.", "The gap in r²SCAN is typically 20 to 30% too narrow, by our tests."], "caution": "Some of these results are doubtful; see the notes after them.", "values": {"host_band_gap_eV": 6.14, "stable_charges": [1, 0, -1], "transition_levels": [{"charges": "+1/0", "above_valence_band_eV": 1.81, "below_conduction_band_eV": 4.33}, {"charges": "0/-1", "above_valence_band_eV": 2.16, "below_conduction_band_eV": 3.98}]}, "structure": {"cell": {"a": 5.719, "b": 12.534, "c": 5.806}, "sites": [["Sr", "8f", 0, 0.1469, 0.4873], ["Sn", "4a", 0, 0, 0], ["O", "8e", 0.25, 0.4834, 0.25], ["O", "8f", 0, 0.1628, 0.0466]], "relaxed_in": "r²SCAN", "starting_structure": "a calculated one from the Materials Project"}, "ground_state": {"method": "r²SCAN", "program": "our DFT code", "energy_above_hull_meV_per_atom": 0, "magnetic_order": "none"}, "notes_on_the_results": {"notes": ["As the Fermi level rises through the gap, the defect's charge goes from +1 to 0, then −1. (+1/0) lies 1.81 eV above the valence-band top and 4.33 eV below the conduction-band bottom. (0/−1) lies 2.16 eV above the valence-band top and 3.98 eV below the conduction-band bottom.", "Counting from the valence-band top, the study from r²SCAN's energies, in HSE06's gap of 4.6 eV, has (+1/0) unsettled at 0.29 eV; (0/−1) at 1.17 eV. That puts (0/−1) 3.44 eV below HSE06's conduction-band bottom. That study's energy at a charge of 0 isn't plain r²SCAN's, whose self-interaction tends to spread a carrier. The trapped hole's energy is taken from its orbital, as calculated in the same structure without that carrier.", "At a charge of −1, it has 4 O at 2.00 to 2.98 Å, where Sr had 8 O at 2.41 to 2.87 Å (of which 4 O are now 3.29 to 3.67 Å away), and lies 0.9 Å off the site. At a charge of 0, with one unpaired electron and 88% of the atoms' spin on one O, it has 4 O at 2.01 to 2.68 Å, where Sr had 8 O at 2.41 to 2.87 Å (of which 4 O are now 3.14 to 3.79 Å away), and lies 0.9 Å off the site. At a charge of +1, it has 3 O at 2.01 to 2.08 Å, where Sr had 8 O at 2.41 to 2.87 Å (of which 5 O are now 2.83 to 3.87 Å away), and lies 1.1 Å off the site, and one O atom has moved 1.3 Å off its site.", "At a charge of +1, DD-RSH-CAM leaves a force of 1.7 eV/Å, net of any in the perfect cell, on an atom, so that state might gain up to some tenths of an eV by relaxing. With self-interaction taken out, the study in r²SCAN traps a hole 1.17 eV from the valence-band top, at a charge of 0. Methods can differ by half an eV or more on such a carrier, even on one structure.", "Places off the site weren't searched at a charge of −1, and so small an ion may lie lower at one. This Li has no valence electron left to give once the defect's charge is −1, so at +1 the further holes are on the host's atoms, some of which may have formed a new bond. Only the nearest neighbours are listed, so longer bonds may be left out.", "In the study in r²SCAN, the last hole at a charge of +1 is bound hardly more deeply, if at all, than one that traps itself in the perfect crystal, which gains 0.72 eV with its self-interaction avoided. So it may belong or pass to the host, and that charge may not be stable. In our tests on nine oxides of Zn, Cd or main-group metals, DD-RSH-CAM's gap was always wider than the measured one, by 0.7 eV on average. So this gap may be too wide, and levels may lie nearer one edge or both than is given.", "Another form of this crystal is 1 meV per atom lower, so this one may be unstable to a distortion that this supercell can't hold."]}, "run_times": {"this_property": ["Our DFT code, r²SCAN DFPT permittivity and Born charges with their ground state (14 atoms, 48 k-points, further k-points of its own for the field's response): 14 s on 16 vCPUs (AMD EPYC).", "Our DFT code, RPA@r²SCAN dielectric matrix at one q-point with its ground state (14 atoms, 4 k-points, 868 empty bands, 150 eV screening cutoff): 17 s on 16 vCPUs (AMD EPYC).", "Our DFT code, DD-RSH-CAM single point (14 atoms, 36 k-points): 32 s on 16 vCPUs (AMD EPYC).", "Our DFT code, DD-RSH-CAM's screened stand-in single point with band energies (14 atoms, 36 k-points, bands at 1 k-point): 29 s on 16 vCPUs (AMD EPYC).", "Our DFT code, r²SCAN single point (14 atoms, 48 k-points): 7 s on 4 vCPUs (AMD EPYC).", "Our DFT code, HSE06 single point with band energies (14 atoms, 36 k-points, bands at 1 k-point): 25 s on 16 vCPUs (AMD EPYC).", "Our DFT code, r²SCAN single point with band energies (14 atoms, 90 k-points, bands at 4 k-points): 12 s on 4 vCPUs (AMD EPYC).", "Our DFT code, r²SCAN DFPT Γ-point phonons, permittivity and Born charges with their ground state (14 atoms, 48 k-points, further k-points of its own for the field's response): 28 s on 16 vCPUs (AMD EPYC).", "pydefect, finite-size charge corrections, 24 runs: 2 to 4 s each on 4 vCPUs, summing to 70 s.", "Its runs, timed or not, include those on the perfect crystal, and the semilocal search for the defect's structures."]}}